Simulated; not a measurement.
{"formula": "Ag2VI3O11", "space_group": "Pbca", "property": "relaxed structure and ground state", "method": {"name": "PBE+D3", "program": "dft", "in_general": "The crystal is relaxed with density functional theory in a plane-wave PAW code, using PBE+D3, with spin. That is PBE, a GGA functional, with the D3(BJ) correction for dispersion forces. DFT starts from a learned potential's guess (PET-MAD or PET-OMat) where that lies near the starting structure, and from the starting structure too where the guess goes far. A few collinear magnetic orders are tried wherever a moment survives, and the relaxation keeps the starting symmetry unless such an order lowers it. All this is at 0 K, for perfectly ordered crystals, without zero-point energy, spin–orbit coupling or a Hubbard U."}, "structure": {"cell": {"a": 7.105, "b": 34.99, "c": 7.825}, "sites": [["Ag", "8c", 0.0474, 0.0814, 0.2267], ["Ag", "8c", 0.046, 0.2398, 0.7837], ["V", "8c", 0.0411, 0.582, 0.7813], ["I", "8c", 0.1894, 0.6825, 0.047], ["I", "8c", 0.1978, 0.6486, 0.5321], ["I", "8c", 0.2468, 0.0057, 0.0145], ["O", "8c", 0.0199, 0.1197, 0.8789], ["O", "8c", 0.0469, 0.6879, 0.4638], ["O", "8c", 0.0507, 0.5311, 0.9057], ["O", "8c", 0.0508, 0.037, 0.9473], ["O", "8c", 0.0728, 0.1865, 0.4209], ["O", "8c", 0.0797, 0.608, 0.9496], ["O", "8c", 0.1898, 0.6907, 0.8136], ["O", "8c", 0.2012, 0.6213, 0.3294], ["O", "8c", 0.228, 0.53, 0.225], ["O", "8c", 0.2273, 0.7323, 0.1101], ["O", "8c", 0.2346, 0.0745, 0.6947]], "relaxed_in": "PBE+D3", "starting_structure": "a measured one from the Crystallography Open Database", "before_relaxation": {"space_group": "Pbca", "cell": {"a": 7.172, "b": 35.245, "c": 7.776}, "sites": [["Ag", "8c", 0.0529, 0.0834, 0.2249], ["Ag", "8c", 0.0536, 0.2385, 0.7829], ["V", "8c", 0.0485, 0.5805, 0.7778], ["I", "8c", 0.1777, 0.6847, 0.0531], ["I", "8c", 0.1871, 0.6484, 0.5332], ["I", "8c", 0.2482, 0.0076, 0.0165], ["O", "8c", 0.0179, 0.1196, 0.8801], ["O", "8c", 0.0458, 0.6867, 0.4612], ["O", "8c", 0.0545, 0.5301, 0.9022], ["O", "8c", 0.0561, 0.0369, 0.9447], ["O", "8c", 0.0747, 0.1869, 0.4173], ["O", "8c", 0.0835, 0.6055, 0.947], ["O", "8c", 0.1813, 0.6896, 0.8229], ["O", "8c", 0.202, 0.6213, 0.3351], ["O", "8c", 0.2211, 0.5312, 0.2225], ["O", "8c", 0.2207, 0.7336, 0.1053], ["O", "8c", 0.2348, 0.0738, 0.6925]]}}, "values": {"volume_Å3_per_atom": 14.3, "density_g_per_cm3": 5.62, "formation_energy_eV_per_atom": -0.693, "band_gap_eV": 0.9, "least_direct_gap_eV": 0.94, "magnetic_order": "none"}, "measured": ["The calculation began from the structure of COD 7024504 (Sun et al., Dalton transactions (Cambridge, England : 2003), 2010, doi:10.1039/b917907k)."], "notes_on_the_results": {"notes": ["Relaxed Ag₂VI₃O₁₁: space group Pbca, 136 atoms in the primitive cell, 14.30 Å³ per atom, 5.62 g/cm³", "Neighbours: Ag1 and Ag2 have 6 O at 2.29 to 2.85 Å [1 more O at 3.03 to 3.04 Å]. V has 6 O (5 at 1.62 to 2.03 and 1 at 2.47 Å) [VO₆ octahedron, uneven bonds, angles 74 to 104°]. I1 and I3 have 3 O at 1.83 to 1.89 Å [IO₃ trigonal pyramid]. I2 has 4 O (3 at 1.82 to 1.97 and 1 at 2.27 Å). O1 and O3 have 1 V at 1.87 to 2.03 Å and 1 I at 1.89 to 1.97 Å (V–O–I 115 to 131°). O2 has 1 I at 1.82 Å and 1 Ag at 2.76 Å (I–O–Ag 115°). O4 has 1 I at 1.85 Å, 1 V at 2.47 Å and 1 Ag at 2.68 Å. O5 has 2 I at 1.89 and 2.27 Å (128° apart) and 1 Ag at 2.80 Å. O6 has 1 V at 1.62 Å and 1 Ag at 2.85 Å (V–O–Ag 119°). O7, O8 and O9 have 1 I at 1.85 to 1.86 Å and 2 Ag at 2.29 to 2.68 Å. O10 has 1 I at 1.83 Å and 2 Ag at 2.32 and 2.33 Å. O11 has 2 V at 1.75 and 1.99 Å (147° apart). The shortest Ag–Ag distance is 3.57 Å, V–V 3.59 Å and Ag–V 3.90 Å.", "The strongest bonds, judged by their lengths, form layers, and the shortest contact between those is I–O at 2.59 Å.", "DFT ends in this structure both from the starting structure and from a learned potential's guess.", "Formation energy: −0.693 eV per atom, from fcc Ag (space group Fm-3m), bcc V (space group Im-3m), solid I₂ (space group Cmce) and O₂ molecules.", "Magnetism: no moments. No lower state came from starting with parallel or opposed spins.", "Band gap (PBE+D3): 0.90 eV, indirect, from Γ to a point near k = (0.25, 0, 0). At their nearest, the two edges' k-points lie 0.22 Å⁻¹ apart. The least direct gap is 0.94 eV, at a point near k = (0.17, 0, 0). Here k is in the reciprocal axes of the conventional cell."]}, "run_times": {"this_calculation": ["The learned potential PET-OMat, first guess at the structure, which DFT may not use (136 atoms): 37 s on 4 vCPUs (AMD EPYC).", "PBE+D3 single point, 7 runs (136 atoms): from 54 s (12 k-points, light settings) to 6.5 min (12 k-points, spin-polarised) on 16 vCPUs, summing to 20 min.", "PBE+D3 relaxation, 4 runs (136 atoms): from 45 s (12 k-points, 2 steps) to 5.0 min (18 k-points, 14 steps) on 16 vCPUs (AMD EPYC), summing to 8.7 min.", "PBE+D3 single point with band energies, 2 runs (136 atoms, 18 k-points): 1.8 min (bands at 25 k-points) and 2.6 min (bands at 46 k-points) on 16 vCPUs (AMD EPYC).", "s-dftd3, D3 dispersion energies at several volumes (136 atoms): 1 s on 4 vCPUs (Intel Xeon).", "Together these used 8.8 vCPU-hours."]}}